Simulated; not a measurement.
{"formula": "BiPS4", "space_group": "Ibca", "property": "spin–orbit splittings at the band edges", "method": {"name": "r²SCAN with spin–orbit coupling", "program": "dft", "known_error": "In our tests on 11 semiconductors with no atom heavier than tellurium, r²SCAN's split-off energies were typically 5% under the measured ones (in Carrier and Wei, arXiv:cond-mat/0403409), while its gaps are usually too narrow, and its spin splittings have had only one test against measurement (Sakano et al., arXiv:1205.3005)."}, "notes": ["The bands, and so the gap, were made self-consistent with spin–orbit coupling, with no atom moved.", "The crystal has an inversion, which with time reversal keeps every level twofold, so no band's spins are split.", "Coordinates of k are in the reciprocal axes of the conventional cell.", "The remaining notes are on the crystal's structure and ground state.", "Without spin–orbit coupling, the gap in r²SCAN+rVV10 of a compound of Pb, Bi or Po can be far wider than the real one, as it is in PbTe and Bi₂Te₃.", "With spin–orbit coupling a gap in r²SCAN+rVV10 is usually too narrow, so it needn't be nearer the real one than the gap without."], "caution": "The crystal's structure or ground state is in some doubt; see the notes after the results.", "values": {"r²SCAN_gap_without_the_coupling_eV": 1.8, "r²SCAN_gap_with_the_coupling_eV": 1.41, "valence_top_at": "near k = (0.12, 0.02, 0.98)", "conduction_bottom_at": "zone-boundary point k = (0, 0, 1)", "valence_spin_splitting_meV": 0, "valence_spin_splitting_coefficient_α_eV_Å": 0, "conduction_spin_splitting_meV": 0, "conduction_spin_splitting_coefficient_α_eV_Å": 0}, "structure": {"cell": {"a": 11.058, "b": 10.6, "c": 19.535}, "sites": [["Bi", "8e", 0, 0.25, 0.1059], ["Bi", "8e", 0, 0.25, 0.3624], ["P", "8c", 0.0366, 0, 0.25], ["P", "8d", 0.25, 0.2814, 0], ["S", "16f", 0.0707, 0.0046, 0.6646], ["S", "16f", 0.0958, 0.1108, 0.4964], ["S", "16f", 0.1409, 0.1584, 0.2578], ["S", "16f", 0.2404, 0.1738, 0.0864]], "relaxed_in": "r²SCAN+rVV10", "starting_structure": "a measured one from the Crystallography Open Database"}, "ground_state": {"method": "r²SCAN+rVV10", "program": "dft", "energy_above_hull_meV_per_atom": 0, "magnetic_order": "none"}, "notes_on_the_results": {"notes": ["Without the coupling, neither edge is a threefold level that lies clear of the other bands, so no split-off energy is given.", "The remaining notes are on the crystal's structure and ground state.", "An estimate puts this formula's other structure higher. It rests on a stored DFT result in the DFT code's r²SCAN+D4, shifted by a fit to the scale of the DFT code's r²SCAN+rVV10. Only the shift depends on a structure that a learned potential relaxed.", "The ground state's band edges weren't searched for again with spin–orbit coupling, so its gap with that may be too wide."]}, "run_times": {"this_property": ["r²SCAN single point (48 atoms, 12 k-points): 49 s on 4 vCPUs (AMD EPYC).", "r²SCAN single point (48 atoms, 32 k-points): 18 s on 16 vCPUs (AMD EPYC).", "r²SCAN single point with band energies, 3 runs (48 atoms, 12 k-points): from 14 s (bands at 4 k-points) to 41 s (bands at 37 k-points) on 16 vCPUs (AMD EPYC), summing to 73 s.", "r²SCAN+SOC single point with band energies (48 atoms, 12 k-points, with a search for the band edges over many further k-points): 59 s on 16 vCPUs (AMD EPYC).", "Together these used 43 vCPU-minutes."]}}